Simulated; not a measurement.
{"formula": "Sc6MgMn2", "space_group": "Immm", "property": "relaxed structure and formation energy", "method": {"name": "r²SCAN", "program": "dft", "known_error": "On magnetic metals in our tests, it missed measured formation enthalpies by 0.08 eV per atom and volumes by 2% on average. Its competing phases and elements may have used any of our builds. Put on one zero, their energies agreed within 0.13 meV per atom in nine of ten, but about one magnetic run in fifty ended in another state."}, "notes": ["A learned potential took the relaxation's first steps, and DFT finished it. No distortion of lower symmetry was looked for, except any that an order of spins or orbitals brings, so the crystal may be unstable against one.", "The hull is built from a list of measured and predicted phases of these elements, in the same method. Most of those were relaxed by a learned potential and then loosely by DFT, which in a few left the potential's cell as it was.", "In our tests the cohesive energies of 22 transition metals missed by 0.4 eV per atom on average, and a compound carries its elements' errors in proportion.", "The states at the Fermi level are averaged over about 0.1 eV.", "A label such as Sc1 counts that element's sites, in the structure's order.", "Our list of phases has no other structure of this formula, so none was compared.", "r²SCAN can give a metal moments that are too large, or that the real one lacks, and can choose the wrong order."], "caution": "Some of these results are doubtful; see the notes after them.", "structure": {"cell": {"a": 9.415, "b": 8.977, "c": 9.528}, "sites": [["Sc", "8l", 0, 0.2107, 0.2476], ["Sc", "8m", 0.2902, 0, 0.3142], ["Sc", "8n", 0.2743, 0.187, 0], ["Mg", "2a", 0, 0, 0], ["Mg", "2c", 0.5, 0.5, 0], ["Mn", "4g", 0, 0.3558, 0], ["Mn", "4j", 0.5, 0, 0.1204]], "relaxed_in": "r²SCAN", "before_relaxation": {"source": "a calculated one from the Alexandria database", "space_group": "Immm", "cell": {"a": 8.884, "b": 9.028, "c": 9.457}, "sites": [["Sc", "8l", 0, 0.2209, 0.2325], ["Sc", "8m", 0.2929, 0, 0.3085], ["Sc", "8n", 0.2876, 0.1914, 0], ["Mg", "2a", 0, 0, 0], ["Mg", "2c", 0.5, 0.5, 0], ["Mn", "4g", 0, 0.3788, 0], ["Mn", "4j", 0.5, 0, 0.1101]]}}, "values": {"formation_energy_eV_per_atom": 0.017, "energy_above_hull_meV_per_atom": 72, "cohesive_energy_eV_per_atom": 3.58, "band_gap_eV": 0.0, "states_at_fermi_level_per_eV_per_atom": 0.96, "unenhanced_sommerfeld_coefficient_mJ_per_K2_per_mol_of_atoms": 2.26, "density_g_per_cm3": 3.33, "volume_Å3_per_atom": 22.37, "magnetic_order": "antiferromagnetic", "kind_of_order_is_decided_in_this_method": false, "net_moment_μB_per_formula_unit": 0.0, "dimensions_of_bonding": 3, "is_polar": false, "nearest_neighbours_Å": {"Mn–Mn": 2.29, "Sc–Mn": 2.7, "Sc–Mg": 3.02}, "neighbours": {"Sc1": "2 Mn at 2.70 and 2.89 Å, 2 Mg at 3.02 and 3.06 Å and 8 Sc at 3.32 to 3.50 Å", "Sc2": "3 Mn (1 at 2.70 and 2 at 2.95 Å), 1 Mg at 3.26 Å and 9 Sc at 3.32 to 3.54 Å", "Sc3": "3 Mn (2 at 2.94 and 1 at 2.99 Å), 2 Mg at 3.08 and 3.52 Å and 9 Sc at 3.34 to 3.50 Å", "Mg1": "8 Sc (4 at 3.02 and 4 at 3.08 Å) and 2 Mn at 3.19 Å", "Mg2": "12 Sc (4 at 3.06, 4 at 3.26 and 4 at 3.52 Å) [distorted icosahedron]", "Mn1": "1 Mn at 2.59 Å, 8 Sc (2 at 2.70, 4 at 2.95 and 2 at 2.99 Å) and 1 Mg at 3.19 Å", "Mn2": "1 Mn at 2.29 Å and 8 Sc (2 at 2.70, 2 at 2.89 and 4 at 2.94 Å)"}, "lowest_mixture_of_other_formulas": [{"formula": "Sc", "share_of_atoms": 0.407}, {"formula": "ScMn2", "space_group": "Fd-3m", "share_of_atoms": 0.333, "formation_energy_eV_per_atom": -0.138, "structure_is_by_analogy": true}, {"formula": "Sc4Mg3", "space_group": "I4/mmm", "share_of_atoms": 0.259, "formation_energy_eV_per_atom": -0.036, "structure_is_from": "Alexandria"}], "energy_above_that_mixture_meV_per_atom": 72}, "notes_on_the_results": {"notes": ["The formation energy is relative to hcp Sc (ferromagnetic in r²SCAN, unlike the real metal; the moments lower that metal by about 40 meV per Sc atom), hcp Mg and antiferromagnetic δ-Mn (lower in r²SCAN than its usual form).", "The magnetic order is undecided, since the lowest states are too close to rank with confidence.", "In its magnetic order, a distortion strains the crystal by up to 0.3% and shifts atoms by up to 0.07 Å, which is averaged out in the structure that is given."]}, "run_times": {"relaxation_and_ground_state": ["The learned potential PET-OMat, first guess at the structure, which DFT may not use (18 atoms): 10 s on 4 vCPUs (Intel Xeon).", "r²SCAN single point (18 atoms, 3×3×3 k-mesh, spin-polarised): 71 s on 4 vCPUs (Intel Xeon).", "r²SCAN single point, 26 runs (spin-polarised): from 11 s (18 atoms, 96 k-points, light settings) to 3.8 min (72 atoms, 64 k-points) on 16 vCPUs, summing to 22 min.", "r²SCAN relaxation, 5 runs (spin-polarised): from 1.9 min (36 atoms, 63 k-points, 7 steps) to 5.7 min (72 atoms, 24 k-points, 6 steps) on 16 vCPUs, summing to 16 min.", "r²SCAN single point (18 atoms, 96 k-points, spin-polarised, light settings): 18 s on 16 vCPUs (AMD EPYC).", "r²SCAN single point with band energies (36 atoms, 128 k-points, bands at 78 k-points, spin-polarised): 3.0 min on 16 vCPUs (Intel Xeon).", "Together these used 11 vCPU-hours."]}}